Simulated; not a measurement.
{"formula": "Al2S3", "space_group": "C2/m", "property": "relaxed structure and formation energy", "method": {"name": "r²SCAN", "program": "dft", "known_error": "On compounds other than oxides and halides in our tests, it missed measured formation enthalpies by 0.06 eV per atom and volumes by 1.6% on average. Its competing phases and elements may have used any of our builds. Put on one zero, their energies agreed within 0.13 meV per atom in nine of ten, but about one magnetic run in fifty ended in another state."}, "notes": ["A learned potential took the relaxation's first steps, and DFT finished it. No distortion of lower symmetry was looked for, except any that an order of spins or orbitals brings, so the crystal may be unstable against one.", "The hull is built from a list of measured and predicted phases of these elements, in the same method. Most of those were relaxed by a learned potential and then loosely by DFT, which in a few left the potential's cell as it was.", "A label such as Al1 counts that element's sites, in the structure's order.", "The formation energy is relative to fcc Al and orthorhombic S₈.", "The gap in r²SCAN is typically 20 to 30% too narrow, by our tests."], "values": {"formation_energy_eV_per_atom": -1.215, "energy_above_hull_meV_per_atom": 28, "cohesive_energy_eV_per_atom": 4.42, "band_gap_eV": 2.13, "gap_is_direct": false, "least_direct_gap_eV": 2.16, "density_g_per_cm3": 2.65, "volume_Å3_per_atom": 18.85, "magnetic_order": "none", "dimensions_of_bonding": 3, "is_polar": false, "nearest_neighbours_Å": {"Al–S": 2.23}, "neighbours": {"Al1": "4 S (2 at 2.23, 1 at 2.25 and 1 at 2.31 Å) [AlS₄ tetrahedron]", "Al2": "6 S at 2.37 to 2.50 Å [AlS₆ octahedron, angles 82 to 99°]", "S1": "4 Al (1 at 2.31, 2 at 2.48 and 1 at 2.50 Å)", "S2": "3 Al (1 at 2.25 and 2 at 2.37 Å)", "S3": "3 Al (2 at 2.23 and 1 at 2.42 Å)"}, "shortest_distances_of_other_pairs_Å": {"Al–Al": 3.61}, "lowest_mixture_of_other_formulas": [{"formula": "Al11S16", "space_group": "P-4m2", "share_of_atoms": 0.982, "formation_energy_eV_per_atom": -1.198, "structure_is_by_analogy": true}, {"formula": "S", "share_of_atoms": 0.018}], "energy_above_that_mixture_meV_per_atom": -39}, "measured": ["Measured on Al2S3 (P61): band gap 4.1 eV.", "Measured on Al2S3 (α, P61): band gap 4.1 eV (300 K).", "Measured on Al2S3 (P61): cohesive energy 4.59 eV per atom (heats of formation).", "Measured on Al2S3 (wurtzite): density 2550 kg/m³.", "Measured on Al2S3 (wurtzite, P63mc): density 2.55 g/cm³.", "Measured on Al2S3 (P61): formation enthalpy -172.9 kcal/mol (298 K, combustion microbomb calorimetry)."], "structure": {"cell": {"a": 15.358, "b": 3.607, "c": 6.984, "beta": 102.96}, "sites": [["Al", "4i", 0.0874, 0, 0.2994], ["Al", "4i", 0.3389, 0, 0.1828], ["S", "4i", 0.1727, 0, 0.0652], ["S", "4i", 0.1734, 0, 0.6054], ["S", "4i", 0.4998, 0, 0.754]], "relaxed_in": "r²SCAN", "before_relaxation": {"source": "a calculated one from the Open Quantum Materials Database", "space_group": "C2/m", "cell": {"a": 15.394, "b": 3.623, "c": 7.006, "beta": 102.97}, "sites": [["Al", "4i", 0.0877, 0, 0.301], ["Al", "4i", 0.3386, 0, 0.1826], ["S", "4i", 0.1726, 0, 0.0644], ["S", "4i", 0.1754, 0, 0.6065], ["S", "4i", 0.4999, 0, 0.7528]]}}, "notes_on_the_results": {"notes": ["Through its 4 S, Al1 shares corners with 9 Al (Al–S–Al 108 to 126°). Through its 6 S, Al2 shares edges with 4 Al, and corners with 7 Al (Al–S–Al 118 to 126°).", "The crystal lies 28 meV per atom above another structure of this formula, one from the Materials Project in space group I4_1/amd. That structure has a formation energy of −1.244 eV per atom and 18.6 Å³ per atom, and is listed with 40 atoms in its primitive cell. On its own mesh of k-points, that structure's gap is 2.1 eV in r²SCAN. The Materials Project or the COD lists a sample in that space group.", "No moments survive from a start with parallel spins.", "The band gap is indirect, from a point near k = (0.96, 0.09, −0.5) to the zone-boundary point k = (0.5, 0.5, 0). The least direct gap lies at the zone-boundary point k = (0.5, 0.5, 0). Here k is in the reciprocal axes of the conventional cell."]}, "run_times": {"relaxation_and_ground_state": ["The learned potential PET-MAD, first guess at the structure, which DFT may not use (10 atoms): 14 s on 4 vCPUs (AMD EPYC).", "r²SCAN single point, 2 runs (10 atoms): 6 s (60 k-points, spin-polarised) and 7 s (200 k-points) on 4 vCPUs (AMD EPYC).", "r²SCAN relaxation (10 atoms, 60 k-points, 5 steps): 10 s on 4 vCPUs (AMD EPYC).", "r²SCAN single point with band energies, 3 runs (10 atoms, 60 k-points): from 5 s (bands at 30 k-points) to 7 s (bands at 62 k-points) on 4 vCPUs (AMD EPYC), summing to 19 s.", "Together these used 3.7 vCPU-minutes."]}}